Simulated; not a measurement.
{"formula": "LiCu3Ru2O6", "space_group": "C2/m", "property": "refractive index and optical absorption", "method": {"name": "r²SCAN by independent particles, moved to HSE06's gap, without excitons, local fields, phonons or spin–orbit coupling", "program": "dft", "known_error": "We have no test on magnets, and in our tests on 54 other crystals with direct gaps over 1.2 eV, it missed the refractive index measured below the gap by 3% on average."}, "notes": ["The onsets share the error of HSE06's gap. In our one test on a magnet of a 4d or 5d metal HSE06's gap was about 2 eV wider than the measured one, and in 44 magnetic insulators of 3d metals it missed by 0.7 eV on average.", "The remaining notes are on the crystal's structure and ground state.", "r²SCAN binds monovalent Cu in oxides too weakly against divalent Cu and the metal, by about 0.1 eV for each Cu atom in our test against measurement. So it makes Cu₂O unstable against CuO and Cu, though the real one is stable.", "r²SCAN can choose the wrong magnetic order, or give one to a crystal that really has none."], "caution": "Some of these results are doubtful; see the notes after them.", "structure": {"cell": {"a": 5.132, "b": 8.878, "c": 6.078, "beta": 106.62}, "sites": [["Li", "2a", 0, 0, 0], ["Cu", "2d", 0, 0.5, 0.5], ["Cu", "4h", 0, 0.1745, 0.5], ["Ru", "4g", 0, 0.3336, 0], ["O", "4i", 0.4084, 0, 0.1874], ["O", "8j", 0.1094, 0.1725, 0.813]], "relaxed_in": "r²SCAN", "starting_structure": "a calculated one, made by putting other elements into a structure from the Materials Project or the Crystallography Open Database and relaxing it with the learned potential PET-OMat"}, "values": {"refractive_index_at_long_wavelengths": 3.22, "electronic_permittivity": 10.3, "refractive_index_at_589_nm": 3.69, "refractive_index_at_589_nm_by_polarisation": {"along b": 3.49, "at 3° from a": 3.37, "nearly perpendicular to the ab plane": 4.36}, "birefringence_at_long_wavelengths": 0.146, "birefringence_at_589_nm": 0.991, "abbe_number": null, "onset_of_direct_absorption_at_1_per_μm_eV": 1.6, "onset_above_band_gap_eV": 0.1, "onset_of_direct_absorption_at_10_per_μm_eV": 1.71, "direct_absorption_at_589_nm_per_μm": 36, "efficiency_of_an_ideal_solar_cell_0.5_μm_thick_by_direct_absorption_percent": 28.0}, "ground_state": {"method": "r²SCAN", "program": "dft", "energy_above_hull_meV_per_atom": 15, "magnetic_order": "antiferromagnetic"}, "notes_on_the_results": {"notes": ["Every transition is moved up by 1.16 eV, which makes the least direct gap 1.60 eV, as in HSE06. The band gap in HSE06 is 1.51 eV, and without phonons nothing is absorbed between the two.", "The transition across r²SCAN's least direct gap is forbidden or nearly so: its Kane energy 2|p|²/m is under 0.01 eV. No transition at that point up to 3.0 eV higher has a mean Kane energy of 1 eV.", "The polarisations' onsets lie close together: their spread, from where one reaches 1 per μm to where all do, is 0.03 eV.", "Up to 9 eV, the mean ε₂, smoothed by 0.1 eV, has peaks of 13 at 1.9 eV, 14 at 2.3 eV, 8.9 at 5.6 eV and 4.8 at 7.8 eV.", "Light of 589 nm lies above the direct gap, so the index there is the real part of a complex one, which we haven't tested and which can change fast with the wavelength. The mean index doesn't rise from 656 nm to 486, where it is 3.40 and 2.45, so it has no Abbe number.", "Sunlight (AM1.5G) offers 28.8 mA/cm² above the band gap of 1.51 eV, of which a film 500 nm thick on a mirror, with no reflection at its front, absorbs 25.2 by direct transitions. With only the radiative loss of a perfect absorber with that gap, a film's efficiency would be 28.0%. That is as uncertain as the absorption near the edge.", "The shift exceeds the gap that it corrects, so the strength of the absorption near the edge is uncertain. Where that absorption is strong, the index is uncertain too, even at long wavelengths. In a magnet one shift for all transitions is crude, and those within an ion's own shell, which colour many such crystals, are missing.", "HSE06 can hold up moments and open a false gap in a compound of a 4d or 5d metal that is really a metal, as many ruthenates and molybdates are.", "The remaining notes are on the crystal's structure and ground state.", "Without a U, the gap in r²SCAN of a compound with moments on an open d shell can be several times too narrow.", "The ground state leaves out spin–orbit coupling, which is strong on Ru, and can change or remove the moments, and with them the order and any gap."]}, "run_times": {"this_property": ["HSE06 single point with band energies (24 atoms, 30 k-points, bands at 9 k-points, spin-polarised): 63 s on 16 vCPUs (AMD EPYC 9R45).", "r²SCAN single point with independent-particle optics (24 atoms, 400 k-points, 211 bands, k·p interpolation between the k-points, spin-polarised): 4.8 min on 16 vCPUs (Intel Xeon).", "r²SCAN single point with independent-particle optics (24 atoms, 400 k-points, 1 k-point for the optics, 48 empty bands, spin-polarised): 92 s on 16 vCPUs (Intel Xeon).", "Together these used 2.0 vCPU-hours."]}}